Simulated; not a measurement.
{"series": "A molecule breaks one of a surface atom's bonds (the proton's relay: none; the surface: Si(100)-(2×1), with one H on each dimer atom; the site: 1; the bond: to *SiH (a dimer bond); the atom's end groups: H; the atom's bonds to the solid: 3; the reacting element: Ge)", "what_changes": "the etchant", "about": "These values are gathered from the members' own records, and the series may have further members that aren't given here. A pair of members is compared in the methods that have both. The methods disagree on it if two put it in opposite orders, each by more than any stated margin, and it's otherwise too close to tell if one is within that margin. Signs are counted likewise. A percentage is null where the mean size is within the margin. Agreement between methods doesn't show that they're right.", "quantities": [{"quantity": "the reaction energy, in eV", "methods_and_checks": ["Plane-wave PAW DFT on slabs in the DFT code, with no zero-point terms. A learned potential proposed the structures, r²SCAN+rVV10 converged them, and any other method is a single point on those. Where 17 saddles from the same search were set against experiments, mostly for small molecules on silicon and metals, r²SCAN+rVV10's energy from the gas was off by 0.38 eV on average (70% of their mean size), and too low in 16. Against seven measured activation energies of eliminations from silanes, halodisilanes and germanes in the gas, r²SCAN+rVV10 with zero-point terms was off by 0.18 eV on average (8%), and missed our mark on the changes between like reactions (0.28 eV off, or about 100% of their mean size). On those molecules ωB97M-V (7%) and CCSD(T) (5%) met our marks. The highest step of one atom's removal didn't predict the measured activation energies of eight whole etches of Si and SiO₂, and missed our mark. Three of those, all by halogens or their atoms, had a stage for which no path to a stable product was found, and the other five were off by 0.8 eV on average (about 80%). RPBE has no dispersion term, so can put a state that dispersion binds, as it does a large adsorbed molecule, far too high. The methods' agreement is therefore also counted without it."], "members": [{"member": "F₂", "note": "Its own record lists a doubt. A search for the etchant's first reaction there has a record of its own. It's to the lowest product found. The first search's product gives -7.01 eV in r²SCAN+rVV10.", "r²SCAN+rVV10": -7.17, "HSE06-D3(BJ)": -6.99, "rev-vdW-DF2": -6.84, "RPBE": -6.25, "ωB97M-V": -7.27}, {"member": "HCl", "note": "Its own record lists a doubt.", "r²SCAN+rVV10": -0.6, "HSE06-D3(BJ)": -0.6, "rev-vdW-DF2": -0.58, "RPBE": -0.14, "ωB97M-V": -0.64}, {"member": "H₂O₂", "note": "Its own record lists a doubt. A search for the etchant's first reaction there has a record of its own.", "r²SCAN+rVV10": -4.58, "HSE06-D3(BJ)": -4.45, "rev-vdW-DF2": -4.32, "RPBE": -3.71, "ωB97M-V": -4.6}], "agreement": {"margin": 0.03, "all methods but RPBE": {"on_each_member's_sign": {"agree": 3, "disagree": 0}, "on_each_pair's_order": {"agree": 3, "disagree": 0}}, "all methods": {"on_each_member's_sign": {"agree": 3, "disagree": 0}, "on_each_pair's_order": {"agree": 3, "disagree": 0}}, "HSE06-D3(BJ) against r²SCAN+rVV10": {"on_each_member's_sign": {"agree": 3, "disagree": 0}, "on_each_pair's_order": {"agree": 3, "disagree": 0}, "mean_difference": 0.103, "mean_absolute_difference_as_percent_of_the_mean_size": 2.5, "mean_absolute_difference_in_changes_between_members_as_percent_of_their_mean_size": 2.7}, "rev-vdW-DF2 against r²SCAN+rVV10": {"on_each_member's_sign": {"agree": 3, "disagree": 0}, "on_each_pair's_order": {"agree": 3, "disagree": 0}, "mean_difference": 0.203, "mean_absolute_difference_as_percent_of_the_mean_size": 4.9, "mean_absolute_difference_in_changes_between_members_as_percent_of_their_mean_size": 4.7}, "ωB97M-V against r²SCAN+rVV10": {"on_each_member's_sign": {"agree": 3, "disagree": 0}, "on_each_pair's_order": {"agree": 3, "disagree": 0}, "mean_difference": -0.0533, "mean_absolute_difference_as_percent_of_the_mean_size": 1.3, "mean_absolute_difference_in_changes_between_members_as_percent_of_their_mean_size": 1.2}, "RPBE against r²SCAN+rVV10": {"on_each_member's_sign": {"agree": 3, "disagree": 0}, "on_each_pair's_order": {"agree": 3, "disagree": 0}, "mean_difference": 0.75, "mean_absolute_difference_as_percent_of_the_mean_size": 18.2, "mean_absolute_difference_in_changes_between_members_as_percent_of_their_mean_size": 7.0}}}, {"quantity": "the adsorption energy, in eV", "methods_and_checks": ["Plane-wave PAW DFT on slabs in the DFT code, with no zero-point terms. A learned potential proposed the structures, r²SCAN+rVV10 converged them, and any other method is a single point on those. Where 17 saddles from the same search were set against experiments, mostly for small molecules on silicon and metals, r²SCAN+rVV10's energy from the gas was off by 0.38 eV on average (70% of their mean size), and too low in 16. Against seven measured activation energies of eliminations from silanes, halodisilanes and germanes in the gas, r²SCAN+rVV10 with zero-point terms was off by 0.18 eV on average (8%), and missed our mark on the changes between like reactions (0.28 eV off, or about 100% of their mean size). On those molecules ωB97M-V (7%) and CCSD(T) (5%) met our marks. The highest step of one atom's removal didn't predict the measured activation energies of eight whole etches of Si and SiO₂, and missed our mark. Three of those, all by halogens or their atoms, had a stage for which no path to a stable product was found, and the other five were off by 0.8 eV on average (about 80%). RPBE has no dispersion term, so can put a state that dispersion binds, as it does a large adsorbed molecule, far too high. The methods' agreement is therefore also counted without it."], "members": [{"member": "HCl", "note": "Its own record lists a doubt.", "r²SCAN+rVV10": -0.15, "HSE06-D3(BJ)": -0.18, "rev-vdW-DF2": -0.14, "RPBE": 0.08, "ωB97M-V": -0.15}, {"member": "H₂O₂", "note": "Its own record lists a doubt. A search for the etchant's first reaction there has a record of its own.", "r²SCAN+rVV10": -0.31, "HSE06-D3(BJ)": -0.27, "rev-vdW-DF2": -0.27, "RPBE": 0.15, "ωB97M-V": -0.3}], "agreement": {"margin": 0.03, "all methods but RPBE": {"on_each_member's_sign": {"agree": 2, "disagree": 0}, "on_each_pair's_order": {"agree": 1, "disagree": 0}}, "all methods": {"on_each_member's_sign": {"agree": 0, "disagree": 2}, "on_each_pair's_order": {"agree": 0, "disagree": 1}}, "HSE06-D3(BJ) against r²SCAN+rVV10": {"on_each_member's_sign": {"agree": 2, "disagree": 0}, "on_each_pair's_order": {"agree": 1, "disagree": 0}, "mean_difference": 0.005, "mean_absolute_difference_as_percent_of_the_mean_size": 15.2, "mean_absolute_difference_in_changes_between_members_as_percent_of_their_mean_size": 43.7}, "rev-vdW-DF2 against r²SCAN+rVV10": {"on_each_member's_sign": {"agree": 2, "disagree": 0}, "on_each_pair's_order": {"agree": 1, "disagree": 0}, "mean_difference": 0.025, "mean_absolute_difference_as_percent_of_the_mean_size": 10.9, "mean_absolute_difference_in_changes_between_members_as_percent_of_their_mean_size": 18.8}, "ωB97M-V against r²SCAN+rVV10": {"on_each_member's_sign": {"agree": 2, "disagree": 0}, "on_each_pair's_order": {"agree": 1, "disagree": 0}, "mean_difference": 0.005, "mean_absolute_difference_as_percent_of_the_mean_size": 2.2, "mean_absolute_difference_in_changes_between_members_as_percent_of_their_mean_size": 6.3}, "RPBE against r²SCAN+rVV10": {"on_each_member's_sign": {"agree": 0, "disagree": 2}, "on_each_pair's_order": {"agree": 0, "disagree": 1}, "mean_difference": 0.345, "mean_absolute_difference_as_percent_of_the_mean_size": 150.0, "mean_absolute_difference_in_changes_between_members_as_percent_of_their_mean_size": 143.8}}}]}